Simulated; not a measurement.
{"formula": "Ca3MnP3", "space_group": "Imm2", "property": "magnetocrystalline anisotropy and orbital moments", "method": {"name": "r²SCAN with spin–orbit coupling, in the projected form, by second variation, summed by tetrahedra", "program": "dft", "known_error": "On 20 ferromagnetic metals in our tests, given their measured structures and orders, it had the measured easy direction for 16 and the anisotropy constant within a factor of two for 10, but another order can reverse its sign. r²SCAN has no unique form for spins that can tilt. On 60 random magnets with small cells, in the DFT code but with smearing, older PAW data and coarser k-meshes, the spin–orbit part in its multicollinear form, which we trust less, differed from the projected form's by a median of 21%, and had the other sign for 6. In the projected form, second variation came within 10% of self-consistent runs for 56 of the 58 of those that had both."}, "notes": ["The anisotropy field is 2K/M, the magnetic hardness is √(K/μ₀M²), and the bound on the energy product is for a coercivity as large as that field.", "The anisotropy is for 0 K, and includes the dipolar energy. We haven't tested the orbital moments against measurements.", "An element's sites are numbered as they come in the structure.", "The remaining notes are on the crystal's structure and ground state.", "r²SCAN can give a metal moments that are too large, or that the real one lacks, and can choose the wrong order."], "structure": {"cell": {"a": 4.204, "b": 12.749, "c": 6.049}, "sites": [["Ca", "2a", 0, 0, 0], ["Ca", "4d", 0, 0.3049, 0.1362], ["Mn", "2b", 0, 0.5, 0.8473], ["P", "2a", 0, 0, 0.5331], ["P", "4d", 0, 0.3488, 0.6211]], "relaxed_in": "r²SCAN", "starting_structure": "a calculated one from the Open Quantum Materials Database"}, "values": {"anisotropy_constant_MJ_per_m3": 0.041, "anisotropy_energy_meV_per_magnetic_atom": 0.041, "easy_axis": "c", "hard_axis": "b", "direction_is_clear_of_the_k_point_error": true, "anisotropy_field_T": 0.36, "magnetic_hardness_parameter": 0.79, "bound_on_the_energy_product_kJ_per_m3": 16, "spin_magnetisation_T": 0.29, "orbital_moments_μB": {"spins along c": {"Mn": 0.006, "P1": 0.0}, "spins along a": {"Mn": 0.008, "P1": 0.003}}}, "ground_state": {"method": "r²SCAN", "program": "dft", "energy_above_hull_meV_per_atom": 89, "magnetic_order": "ferromagnetic"}, "notes_on_the_results": {"notes": ["Spin–orbit coupling is added to the collinear state by second variation. In r²SCAN the spin moments within atomic spheres are Ca2 0.04, Mn 3.50, P1 −0.09, P2 −0.03 μB.", "The easiest direction is c. Spins along a cost 0.041 meV per magnetic atom more, and along b, the hardest, 0.114. The barrier between the first two is K = 0.041 MJ/m³, to within about 0.009 from the k-points and how they are summed.", "In meV per magnetic atom, the energy along a less that along c is made of +0.053 from spin–orbit coupling in second variation with smearing, +0.002 from removing the smearing and −0.014 from the dipolar fields between the atoms (without a sample's shape). Half the change in each element's spin–orbit energy is Ca +0.001, Mn +0.070, P −0.018. That splits what two elements cause together equally between them, and would add up to the first part if second order were exact.", "Orbital moments are means over a site's atoms, projected on orthogonalised (Löwdin) atomic orbitals, in second variation, and positive where parallel to the atom's spin.", "The dipolar part is summed over the spin density of the run without spin–orbit coupling. It leaves out each atom's field on itself, taking an atom to be all the points that lie nearest to it. With touching spheres as the atoms, it would be −0.010 meV per magnetic atom, in place of −0.014.", "In its projected form, r²SCAN sees the spin density only along the direction that is being tested, so a tilt of the spins away from that direction has no exchange field.", "The finest k-mesh has 1,944 points. The directions' energies are summed on it by tetrahedra, which have no smearing but converge more slowly with the k-mesh. The density, the spin and orbital moments and the elements' shares have a Gaussian smearing of 0.1 eV. The PAW data and the cutoff, of 528 eV, are the defaults of the DFT code."]}, "run_times": {"this_property": ["r²SCAN single point (7 atoms, 243 k-points, spin-polarised): 50 s on 4 vCPUs (Intel Xeon).", "NumPy and SciPy, dipolar sum over the spin density: 7 s on 4 vCPUs (Intel Xeon).", "r²SCAN single point with force-theorem magnetic anisotropy, continued from the converged state (7 atoms, 243 k-points, 1,944-point k-mesh for the non-self-consistent bands, spin-polarised): 6.9 min on 4 vCPUs (Intel Xeon).", "Together these used 31 vCPU-minutes."]}}